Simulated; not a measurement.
{"formula": "C2H2F3KO4S", "space_group": "P2_1/c", "property": "surface energy and band edges", "of": {"face": "(1 0 0)", "termination": "F, with F at 0.59 Å and H at 0.79 Å beneath it as cut"}, "method": {"name": "r²SCAN+rVV10 on a slab, with HSE06 for the band edges that are marked so", "program": "dft", "known_error": "In our tests on ten faces, ionisation energies were on average 0.4 eV off in HSE06 and 0.8 in r²SCAN, and up to 1.1 and 1.7 too low (MgO), and seven faces' affinities 0.3 and 0.4 eV off on average, and up to 0.9 and 1.2; the surface energy is untested."}, "notes": ["Layers, chains or molecules can stay where the learned potential left them, with forces under the limit, so the outer atoms' moves are unsure.", "The cut breaks no bond between nearest neighbours.", "The slab is bare and stoichiometric. A learned potential (PET-OMat) chose its cut and starting positions, from which r²SCAN+rVV10 relaxed it, with its middle held. A reconstruction may have been missed.", "The remaining notes are on the crystal's structure and ground state.", "The gap in r²SCAN+rVV10 is typically 20 to 30% too narrow, by our tests."], "caution": "Some of these results are doubtful; see the notes after them.", "values": {"surface_energy_J_per_m2": 0.08, "cleavage_energy_meV_per_A2": 10.0, "ionisation_energy_eV": 7.18, "electron_affinity_eV": 0.67, "ionisation_energy_hse06_eV": 8.04, "electron_affinity_hse06_eV": 0.29, "tensile_surface_stress_averaged_over_directions_N_per_m": -0.1, "outer_atoms_move_out_from_slab_middle_A": {"F": -0.45}}, "structure": {"cell": {"a": 11.562, "b": 6.97, "c": 8.917, "beta": 107.25}, "sites": [["K", "4e", 0.0681, 0.1679, 0.2109], ["H", "4e", 0.261, 0.6359, 0.466], ["H", "4e", 0.4049, 0.7477, 0.543], ["C", "4e", 0.3331, 0.6698, 0.5729], ["C", "4e", 0.3836, 0.0163, 0.1518], ["O", "4e", 0.076, 0.6851, 0.5931], ["O", "4e", 0.1444, 0.5273, 0.2478], ["O", "4e", 0.1418, 0.5411, 0.9724], ["O", "4e", 0.2909, 0.7191, 0.1809], ["S", "4e", 0.153, 0.6447, 0.117], ["F", "4e", 0.2993, 0.1191, 0.1949], ["F", "4e", 0.4225, 0.1262, 0.0532], ["F", "4e", 0.4763, -0.0107, 0.2823]], "relaxed_in": "r²SCAN+rVV10", "starting_structure": "a measured one from the Crystallography Open Database", "slab": {"atoms": 104, "thickness_A": 22.1, "surface_cell": {"a": 6.97, "b": 8.92, "gamma": 90.0}}}, "ground_state": {"method": "r²SCAN+rVV10", "program": "dft", "energy_above_hull_meV_per_atom": 221, "magnetic_order": "none"}, "notes_on_the_results": {"notes": ["The gap is wider than any in our tests, so the band edges may be off by more than in those.", "The remaining notes are on the crystal's structure and ground state.", "Its volume ends 5% smaller than in the measured structure from which it began. The calculation leaves out thermal and zero-point expansion."]}, "run_times": {"this_property": ["The learned potential PET-OMat, first guess at the structure, which DFT may not use (52 atoms): 26 s on 4 vCPUs (AMD EPYC).", "The learned potential PET-OMat, screening and relaxations of candidate slabs, 4 runs: from 4.1 min (at most 128 atoms, 1 face) to 14 min (at most 200 atoms, 5 faces) on 16 vCPUs, summing to 39 min.", "r²SCAN+rVV10 relaxation in a fixed cell, 5 runs (cell with vacuum): from 52 s (104 atoms, 6 k-points, 12 steps) to 3.7 min (52 atoms, 6 k-points, 21 steps) on 16 vCPUs, summing to 12 min.", "r²SCAN+rVV10 single point, 10 runs: from 17 s (52 atoms, 4 k-points, cell with vacuum) to 2.5 min (156 atoms, 6 k-points, cell with vacuum) on 16 vCPUs, summing to 7.2 min.", "r²SCAN+rVV10 single point with band energies, 4 runs: from 6 s (52 atoms, 12 k-points, bands at 1 k-point) to 3.2 min (156 atoms, 6 k-points, bands at 17 k-points, cell with vacuum) on 16 vCPUs, summing to 4.3 min.", "HSE06 single point with band energies (52 atoms, 8 k-points, bands at 1 k-point): 39 s on 16 vCPUs (AMD EPYC).", "HSE06 single point, 2 runs (cell with vacuum): 76 s (52 atoms, 4 k-points) and 97 s (104 atoms, 2 k-points) on 16 vCPUs (Intel Xeon).", "Together these used 18 vCPU-hours.", "These runs were for 3 cuts of its faces together."]}}